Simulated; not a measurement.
{"formula": "InGa2AlS6", "space_group": "C2/c", "property": "Bader charges", "method": {"name": "r²SCAN, with Bader's analysis of the density", "program": "our DFT code", "known_error": "In our tests on over 100 crystals, our DFT code's and VASP's mean charges of an element differed by 0.01 e in the median, and by about 0.3 e at most, in perchlorates, where our DFT code's match a calculation with all the electrons."}, "notes": ["Sites are numbered by element in the order of the structure's list, and are given only where an element's atoms differ by 0.05 e or more.", "A Bader charge is not an oxidation state: in a salt it's usually smaller, and in an alloy it also counts how the atoms share the space.", "Our own script averages the atoms' charges, and gives any maximum of the density on a bond between two like atoms of a non-metal or metalloid to those atoms.", "The remaining notes are on the crystal's structure and ground state.", "The gap in r²SCAN is typically 20 to 30% too narrow, by our tests."], "values": {"mean_charges_e": {"In": 1.5, "Ga": 1.36, "Al": 2.35, "S": -1.09}, "charges_of_unlike_sites_e": {"S1": -1.23, "S2": -1.09, "S3": -0.96}, "mean_basin_volumes_Å3": {"In": 14.9, "Ga": 12.5, "Al": 5.0, "S": 26.5}}, "structure": {"cell": {"a": 11.957, "b": 10.953, "c": 6.369, "beta": 102.04}, "sites": [["In", "4e", 0, 0.2326, 0.25], ["Ga", "8f", 0.192, 0.0935, 0.8027], ["Al", "4e", 0, 0.5976, 0.25], ["S", "8f", 0.1085, 0.4213, 0.1141], ["S", "8f", 0.1273, 0.2663, 0.6228], ["S", "8f", 0.1314, 0.0768, 0.1133]], "relaxed_in": "r²SCAN", "starting_structure": "a calculated one from the Alexandria database"}, "ground_state": {"method": "r²SCAN", "program": "our DFT code", "energy_above_hull_meV_per_atom": 43, "magnetic_order": "none"}, "run_times": {"this_property": ["Our DFT code, r²SCAN single point with Bader charges (20 atoms, 108 k-points): 15 s on 16 vCPUs (AMD EPYC)."]}}